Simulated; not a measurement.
{"formula": "SrCaTi2N4", "space_group": "P4mm", "property": "phonon spectrum", "method": {"name": "harmonic phonons by finite displacements in r²SCAN", "program": "The DFT code for the forces and phonopy 4.13 for the interpolation, with our own scripts for the force constants and sums", "known_error": "In our tests of r²SCAN on insulators without moments, the highest optical frequency at Γ, without any longitudinal shift, was typically 1.3% from the measured one (91 crystals) and the entropy at 298 K 1.2% (62), with nine in ten within about 6 and 4%, but one soft polar mode was 30% too low."}, "notes": ["The force constants are from frozen waves at 8 distinct wavevectors, on a superlattice that is at least 10 Å across.", "The LO–TO splitting is from Born charges and ε∞ found by perturbation theory with r²SCAN.", "The optical frequencies at Γ are without the shift of the longitudinal modes.", "The sums over the modes are given whether or not the crystal survives to each temperature, and leave out anharmonicity and thermal expansion.", "An instability between the calculated wavevectors could be missed, as could a weak one to a uniform strain.", "The Debye temperature is that of a Debye spectrum with the same mean frequency, and can lie far from the usual one, which rests on the sound waves.", "The dispersion's lines are in the reciprocal axes of the conventional cell, and run from Γ up to the wave that doubles the primitive cell. A point with * is interpolated, which is least sure for the lowest branches, and can make a real mode imaginary. At ζ = 0 the longitudinal modes have their shift for that direction.", "The remaining notes are on the crystal's structure and ground state.", "The gap in r²SCAN is typically 20 to 30% too narrow, by our tests."], "values": {"has_imaginary_modes": false, "highest_frequency_cm-1": 872, "optical_frequencies_at_gamma_cm-1": [114, 114, 134, 134, 176, 213, 221, 221, 292, 292, 312, 329, 367, 367, 449, 449, 560, 672, 672, 695, 836], "highest_longitudinal_frequency_at_gamma_cm-1": 872, "frequencies_at_zone_boundary_cm-1": {"Z": [62, 62, 94, 94, 132, 132, 141, 154, 213, 213, 221, 306, 306, 316, 353, 362, 362, 450, 450, 557, 673, 673, 823, 872], "M": [106, 106, 120, 120, 134, 178, 188, 188, 260, 260, 326, 326, 326, 336, 377, 377, 477, 487, 489, 489, 675, 709, 809, 810], "A": [106, 106, 150, 157, 157, 192, 192, 198, 260, 260, 282, 282, 308, 320, 401, 401, 477, 486, 486, 487, 675, 705, 812, 815], "R": [111, 111, 115, 126, 141, 173, 190, 218, 227, 245, 318, 322, 357, 366, 386, 401, 436, 462, 582, 586, 660, 673, 768, 792], "X": [112, 116, 123, 146, 179, 185, 190, 190, 200, 244, 301, 318, 347, 366, 387, 407, 450, 470, 581, 586, 665, 685, 760, 779]}, "dispersion_cm-1": {"(ζ, 0, 0)": {"ζ = 0": [0, 0, 0, 114, 133, 134, 153, 176, 213, 221, 221, 292, 294, 312, 329, 367, 368, 449, 560, 672, 672, 695, 714, 836], "ζ = 1/8*": [43, 54, 71, 119, 136, 136, 158, 177, 217, 225, 238, 296, 304, 311, 339, 367, 380, 460, 547, 667, 668, 703, 717, 830], "ζ = 1/4*": [83, 87, 118, 123, 146, 156, 169, 182, 223, 234, 269, 306, 310, 332, 367, 375, 406, 492, 516, 651, 665, 703, 730, 814], "ζ = 3/8*": [104, 113, 121, 140, 164, 178, 180, 186, 217, 241, 292, 315, 334, 362, 366, 411, 430, 485, 536, 624, 664, 692, 748, 794], "ζ = 1/2": [112, 116, 123, 146, 179, 185, 190, 190, 200, 244, 301, 318, 347, 366, 387, 407, 450, 470, 581, 586, 665, 685, 760, 779]}, "(ζ, ζ, 0)": {"ζ = 0": [0, 0, 0, 114, 133, 134, 153, 176, 213, 221, 221, 292, 294, 312, 329, 367, 368, 449, 560, 672, 672, 695, 714, 836], "ζ = 1/8*": [24, 59, 109, 118, 132, 144, 171, 177, 220, 239, 243, 295, 305, 310, 346, 377, 386, 464, 535, 649, 673, 712, 727, 825], "ζ = 1/4": [60, 102, 122, 135, 139, 165, 171, 192, 255, 273, 280, 280, 325, 328, 363, 415, 430, 483, 483, 588, 675, 721, 765, 810], "ζ = 3/8*": [94, 117, 121, 132, 139, 174, 182, 184, 259, 263, 312, 314, 326, 350, 358, 419, 467, 472, 486, 517, 677, 712, 797, 808], "ζ = 1/2": [106, 106, 120, 120, 134, 178, 188, 188, 260, 260, 326, 326, 326, 336, 377, 377, 477, 487, 489, 489, 675, 709, 809, 810]}, "(0, 0, ζ)": {"ζ = 0": [0, 0, 0, 114, 114, 134, 134, 199, 221, 221, 253, 292, 292, 312, 329, 367, 367, 449, 449, 565, 672, 672, 820, 872], "ζ = 1/8*": [20, 20, 39, 112, 112, 134, 134, 198, 220, 220, 247, 294, 294, 312, 334, 367, 367, 450, 450, 564, 672, 672, 820, 872], "ζ = 1/4*": [38, 38, 77, 107, 107, 133, 133, 193, 217, 217, 233, 299, 299, 314, 343, 365, 365, 450, 450, 561, 672, 672, 822, 872], "ζ = 3/8*": [54, 54, 99, 99, 113, 132, 132, 176, 214, 214, 223, 304, 304, 315, 350, 363, 363, 450, 450, 558, 673, 673, 823, 872], "ζ = 1/2": [62, 62, 94, 94, 132, 132, 141, 154, 213, 213, 221, 306, 306, 316, 353, 362, 362, 450, 450, 557, 673, 673, 823, 872]}}, "density_of_states": {"bin_width_cm-1": 50, "percent_of_modes": [0, 3, 17, 11, 7, 7, 10, 8, 5, 7, 3, 2, 2, 5, 3, 4, 4, 0]}, "mean_frequency_cm-1": 357, "mean_frequency_by_element_cm-1": {"Sr": 141, "Ca": 164, "Ti": 349, "N": 464}, "debye_temperature_of_the_mean_frequency_K": 686, "widest_gap_cm-1": 0, "zero_point_energy_meV_per_atom": 66.5, "vibrational_free_energy_meV_per_atom": {"50 K": 66, "100 K": 65, "200 K": 56, "298 K": 39, "600 K": -49, "1000 K": -220}, "vibrational_entropy_J_per_K_mol_atoms": {"50 K": 1.1, "100 K": 4.8, "200 K": 12.9, "298 K": 19.8, "600 K": 34.8, "1000 K": 46.9}, "isochoric_heat_capacity_J_per_K_mol_atoms": {"50 K": 2.9, "100 K": 8.2, "200 K": 15.3, "298 K": 19.1, "600 K": 23.1, "1000 K": 24.2}, "isochoric_specific_heat_at_298_K_J_per_g_K": 0.546, "mean_on_site_force_constant_N_per_m": {"Sr": 117, "Ca": 76, "Ti": 418, "N": 216}, "rms_displacement_along_one_axis_at_298_K_Å": {"Sr": 0.079, "Ca": 0.102, "Ti": 0.061, "N": 0.089}, "rms_displacement_along_one_axis_at_0_K_Å": {"Sr": 0.039, "Ca": 0.054, "Ti": 0.036, "N": 0.06}, "rms_displacement_by_axis_at_298_K_Å": {"Sr": {"c": 0.074, "perpendicular to c": 0.082}, "Ca": {"c": 0.081, "perpendicular to c": 0.112}, "Ti": {"c": 0.059, "perpendicular to c": 0.062}, "N": {"c": 0.093, "perpendicular to c": 0.087}}}, "structure": {"cell": {"a": 3.834, "c": 7.605}, "sites": [["Sr", "1a", 0, 0, 0], ["Ca", "1b", 0.5, 0.5, 0.3117], ["Ti", "1a", 0, 0, 0.5708], ["Ti", "1b", 0.5, 0.5, 0.7496], ["N", "1a", 0, 0, 0.3311], ["N", "1b", 0.5, 0.5, 0.9914], ["N", "2c", 0.5, 0, 0.6618]], "relaxed_in": "r²SCAN", "starting_structure": "a calculated one from the Open Quantum Materials Database"}, "ground_state": {"method": "r²SCAN", "program": "dft", "energy_above_hull_meV_per_atom": 10, "magnetic_order": "none"}, "notes_on_the_results": {"notes": ["The zone's boundary is listed only where a wave doubles the cell. The softest mode there has 46% of its kinetic energy on Sr, 25% on Ti, 16% on N and 13% on Ca, and moves the atoms mostly perpendicular to c. Sr moves furthest.", "The spectrum has no gap wider than 6 cm⁻¹."]}, "run_times": {"this_property": ["r²SCAN single point, 15 runs (8 atoms, 256 k-points): 14 to 27 s each on 4 vCPUs (AMD EPYC), summing to 6.2 min.", "r²SCAN single point, 47 runs: from 10 s (16 atoms, 128 k-points) to 31 s (32 atoms, 64 k-points) on 16 vCPUs (AMD EPYC), summing to 14 min.", "r²SCAN DFPT permittivity and Born charges with their ground state (8 atoms, 192 k-points, further k-points of its own for the field's response): 19 s on 16 vCPUs (AMD EPYC).", "phonopy, phonon spectrum and thermal properties from given force constants (8 atoms): 2 s on 4 vCPUs (AMD EPYC).", "phonopy, phonon density of states from given force constants (8 atoms): 2 s on 4 vCPUs (AMD EPYC).", "phonopy, phonon dispersion from given force constants (8 atoms): 2 s on 4 vCPUs (AMD EPYC).", "Together these used 4.3 vCPU-hours."]}}